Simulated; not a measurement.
{"property": "adsorption energy", "adsorbate": "CoCp2", "adsorbate_name": "bis(cyclopentadienyl)cobalt", "adsorbate_formula": "C10H10Co", "surface": "Ru(0001), with a quarter layer of O in hcp hollows (2×2)", "series": ["Adsorption of compounds of Co on Ru(0001), with a quarter layer of O in hcp hollows (2×2), changing the ligands", "Adsorption of the compounds MCp2 on Ru(0001), with a quarter layer of O in hcp hollows (2×2), changing the central atom M", "Adsorption of CoCp2 on metals with adsorbed O, changing the metal, with its usual cover of O", "Adsorption of CoCp2 on the metals, nitrides and oxides that meet in selective deposition, changing the surface", "Adsorption of CoCp2 on Ru(0001), changing how the surface is ended"], "definition": "The energy of the slab with one adsorbate, less those of the relaxed clean slab and the free adsorbate, so that a negative one means binding. It has no zero-point, thermal or spin–orbit term.", "method": "Plane-wave PAW DFT, with a dipole correction and Gaussian smearing of 0.2 eV, extrapolated to none. r²SCAN+rVV10 relaxed the slabs at a cutoff of 570 eV with a shifted 2×2 mesh, and their energies are single points with a shifted 3×3 mesh. rev-vdW-DF2 and vdW-DF2 each relaxed the lowest structure and its references again, with no search of its own (so a looser form may be lower in it) and with the slab scaled to its own lattice, at 510 eV (570 for vdW-DF2). The free adsorbate is in a box, at Γ with 0.01 eV of smearing, relaxed from a conformer that the learned potential OrbMol chose. The DFT code's cutoffs are the middle of a smooth edge, and its single points have its search for lower electronic states. The slab's runs have no spin, and that with the adsorbate was tested for a magnetic state.", "slab": "The slab was cut from the bulk crystal, with 4 atomic layers. The lowest 2 are held at the bulk's places. Its cell has 64 Ru and 4 O, and one adsorbate on one side, which is 0.99 per nm².", "search": "The learned potential PET-MAD with D3 and another learned potential proposed poses from 240 starts and 48 further moves. DFT took a few steps in 14 trials, and went on to relax 4. The search was for the whole molecule, and didn't look for its reactions, whose products may lie much lower. A further search with PET-MAD, from 80 more starts, let the molecule's ligands slip on its metal, and DFT's trials include its best whole poses. Starts were put in contact, so a barrier may lie between the gas and a structure here.", "known_errors": "This sort of face wasn't checked against measurements. On others r²SCAN+rVV10 mostly bound small adsorbates too strongly, with mean errors of 23% for atoms, radicals and CO on bare metals, 31% for other molecules there and 41% on bare conducting compounds. Against the RPA on its own structures, on Cu, Ru, Mo and TiN, r²SCAN+rVV10 bound molecules more strongly by 0.42 eV on average (44%, in 38 cases), and atoms and radicals by 0.45 eV (12%, in 17). rev-vdW-DF2 did so by 21% and 13%. In 70 random cases, two searches that were at least as thorough as this one differed by over 0.05 eV in five (by up to 1.2 eV, or about 50%), and in a sixth only one of them found a minimum with the molecule whole. So a lower structure is missed in a few per cent or more. In 25 cases, 1.3 to 2 times the area moved the energy by 0.02 eV on average (1%), and 0.19 at most. On ten metallic faces two more held layers moved CO's and O's energies by 0.06 eV on average (2%), and by 0.13 at most.", "adsorption_energy_eV": {"r²SCAN+rVV10": -1.65, "rev-vdW-DF2": -1.59, "vdW-DF2": -1.16}, "agreement": "The 3 functionals agree on the sign. They span 0.49 eV, or 30% of r²SCAN+rVV10's value.", "log10_of_the_desorption_rate_per_s": {"about": "Only an estimate, which takes the binding energy for the barrier. Its prefactor of 1e16 per second is assumed, and could be off by two or three powers of ten. Each 0.1 eV of error in the energy is about another, and r²SCAN+rVV10 mostly binds too strongly, so the true rate is probably higher, and may lie outside the range. A reaction may come first.", "150 °C": {"r²SCAN+rVV10": -4, "range_over_the_functionals": [-4, 2]}, "300 °C": {"r²SCAN+rVV10": 1, "range_over_the_functionals": [1, 6]}}, "in_r²SCAN+rVV10": {"geometry": {"about": "A bond here is a distance within 0.4 Å of the sum of two covalent radii, or 0.3 Å with H.", "binding": "1 of its C is bonded to 1 Ru of the surface; 1 of its H is bonded to 1 Ru of the surface.", "bonds_to_the_surface": {"adsorbate C (which had bonds to 2 C, 1 H and 1 Co) to surface Ru": {"ang": [2.23], "bond_index_ICOBI": [0.32]}, "adsorbate H (which had bonds to 1 C) to surface Ru": {"ang": [1.82], "bond_index_ICOBI": [0.13]}}, "height_of_its_lowest_C_over_the_outermost_O_ang": 1.05, "its_most_changed_bonds_free_and_adsorbed_ang": {"C–H": [[1.079, 1.185], [1.079, 1.082], [1.079, 1.082], [1.078, 1.08]], "Co–C": [[2.123, 2.026], [2.123, 2.033], [2.11, 2.025], [2.109, 2.033]], "C–C": [[1.414, 1.443], [1.405, 1.428], [1.442, 1.421], [1.405, 1.421]]}, "largest_move_in_the_slab_but_for_H_ang": {"Ru": 0.09}, "shortest_distance_to_its_periodic_images_ang": 5.79}, "parts_of_the_energy_eV": {"straining_the_slab": 0.1, "straining_the_adsorbate": 0.65, "between_its_periodic_images_without_the_slab": -0.01, "joining_the_two_in_those_shapes": -2.39}, "rVV10's_term_within_the_whole_eV": -0.75, "bader_charges_e": {"net_on_the_adsorbate's_atoms": 0.45, "at_its_closest_bonds_before_and_after": {"adsorbate C (which had bonds to 2 C, 1 H and 1 Co)": [-0.13, -0.18], "adsorbate H (which had bonds to 1 C)": [0.04, 0.06], "surface Ru": [-0.01, 0.04]}}, "dipole_of_the_free_adsorbate_debye": 0.04, "work_function_clean_and_covered_eV": [5.29, 2.85], "d_band_centre_of_the_clean_site_from_the_fermi_level_eV": {"Ru": -1.64}, "moments_muB": {"free_adsorbate": 1.0, "clean_slab": 0.0, "slab_with_the_adsorbate": 0.0, "of_which_on_the_adsorbate_by_hirshfeld": 0.0}, "other_relaxed_structures": [{"binding": "1 of its C is bonded to 1 Ru of the surface.", "closest_bonds": ["adsorbate C (which had bonds to 2 C, 1 H and 1 Co) to surface Ru, 2.59 Å"], "moment_muB": 0.92, "energy_from_the_same_zero_eV": -1.57}, {"binding": "No atom of it is within bonding distance of the surface, and it has no ordinary hydrogen bond.", "energy_from_the_same_zero_eV": -1.44}], "structure": {"about": "In Å, from the slab's nearest atom, with z along the outward normal.", "cell_ang": [[10.788, 0.0, 0.0], [-5.394, 9.343, 0.0], [0.0, 0.0, 28.0]], "adsorbate": ["Co 0.57 0.33 4.15", "C -1.07 0.71 3.01", "C -1.43 0.00 4.19", "C -0.71 -1.24 4.19", "C 0.08 -1.28 3.02", "C -0.20 -0.12 2.21", "H -1.39 1.70 2.75", "H -2.10 0.35 4.96", "H -0.74 -1.99 4.97", "H 0.79 -2.05 2.76", "H 0.70 0.39 1.63", "C 1.45 0.76 5.94", "C 2.33 0.01 5.10", "C 2.55 0.76 3.90", "C 1.79 1.96 3.99", "C 1.11 1.95 5.25", "H 1.08 0.44 6.90", "H 2.74 -0.97 5.31", "H 3.13 0.45 3.04", "H 1.69 2.70 3.21", "H 0.42 2.71 5.59"], "nearest_atoms_of_the_slab": ["Ru 0.00 0.00 0.00", "O 0.02 3.12 1.17", "O 2.72 -1.55 1.17", "Ru 2.73 0.09 0.00", "Ru 1.45 2.31 0.00", "Ru -1.41 2.32 -0.01", "Ru 1.30 -2.38 -0.01", "O -2.69 -1.56 1.15", "Ru -1.26 -2.39 0.02", "Ru -2.70 0.09 0.01", "Ru 3.98 2.30 0.01", "Ru -3.95 2.30 0.01", "Ru 0.02 -4.58 0.01", "Ru 1.39 0.80 -2.11", "Ru 5.40 0.01 -0.09"]}}, "as_the_other_functionals_relaxed_it": {"rev-vdW-DF2": {"lattice_longer_by_percent": 0.5, "bond_from_its_C_to_Ru_ang": 2.27}, "vdW-DF2": {"lattice_longer_by_percent": 3.6, "binding": "No atom of it is within bonding distance of the surface, and it has no ordinary hydrogen bond.", "distance_from_its_H_to_Ru_ang": 2.98}}, "orbital_levels_from_the_vacuum_eV": {"about": "An empty level within 1.2 eV of the vacuum is left out.", "r²SCAN+rVV10": {"free_adsorbate": {"highest_filled": -3.04, "lowest_empty": -2.17}}}, "runs_below": "They are those on the slab with its adsorbate, and any that ran out of memory. The references' had like inputs, and are left out with their warnings. The first steps were stopped after six on purpose, which the DFT code can call a failure.", "run_times": ["relaxations with a learned potential, and not DFT (89 atoms): 37 s on one shared H100.", "search for poses with the learned potential PET-MAD-S 1.6.0 and D3, 2 runs (89 atoms): 909 to 1,069 s each on 16 vCPUs (AMD EPYC).", "r²SCAN+rVV10 first steps from several poses in the DFT code, 4 runs (89 atoms): 1,671 to 4,827 s each on 8 vCPUs (AMD EPYC, Intel Xeon).", "r²SCAN+rVV10 relaxation, 5 runs (89 atoms): 493 to 3,914 s each on 8 vCPUs (AMD EPYC, Intel Xeon).", "r²SCAN+rVV10 single point, 3 runs (89 atoms): 1,252 to 5,842 s each on 16 vCPUs (AMD EPYC, Intel Xeon).", "rev-vdW-DF2 relaxation (89 atoms): 626 s on 8 vCPUs (AMD EPYC).", "rev-vdW-DF2 single point (89 atoms): 131 s on 8 vCPUs (AMD EPYC).", "vdW-DF2 relaxation (89 atoms): 2,351 s on 8 vCPUs (Intel Xeon).", "vdW-DF2 single point (89 atoms): 355 s on 8 vCPUs (Intel Xeon)."]}